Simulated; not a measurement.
{"formula": "Sr2LaGaSe5", "space_group": "Cmc2_1", "property": "refractive index and optical absorption", "method": {"name": "r²SCAN+rVV10 by independent particles, moved to HSE06's gap, without excitons, local fields, phonons or spin–orbit coupling", "program": "dft", "known_error": "In our tests on 54 crystals with direct gaps over 1.2 eV, it missed the refractive index measured below the gap by 3% on average, while Abbe numbers were about a quarter too high, and absorption near the edge was often only half the measured."}, "notes": ["r²SCAN+rVV10 misplaces the f levels of La, so the transitions from or to them are unreliable.", "The onsets share the error of HSE06's gap. In our tests on 150 semiconductors to which it gave 1 to 4 eV, HSE06 missed the measured gap by 0.3 eV on average, and was up to about 1 eV too narrow in ionic ones.", "The remaining notes are on the crystal's structure and ground state.", "The gap in r²SCAN+rVV10 is typically 20 to 30% too narrow, by our tests."], "caution": "Some of these results are doubtful; see the notes after them.", "structure": {"cell": {"a": 4.161, "b": 18.931, "c": 12.775}, "sites": [["Sr", "4a", 0, 0.1142, 0], ["Sr", "4a", 0, 0.1192, 0.3522], ["La", "4a", 0, 0.205, 0.6553], ["Ga", "4a", 0, 0.4447, 0.2569], ["Se", "4a", 0, 0.0381, 0.6506], ["Se", "4a", 0, 0.2962, 0.9948], ["Se", "4a", 0, 0.3224, 0.3229], ["Se", "4a", 0, 0.3576, 0.6741], ["Se", "4a", 0, 0.4963, 0.9186]], "relaxed_in": "r²SCAN+rVV10", "starting_structure": "a calculated one from the Alexandria database"}, "values": {"refractive_index_at_long_wavelengths": 2.47, "electronic_permittivity": 6.1, "refractive_index_at_589_nm": 2.72, "refractive_index_at_589_nm_by_polarisation": {"along a": 2.76, "along b": 2.62, "along c": 2.8}, "birefringence_at_long_wavelengths": 0.075, "birefringence_at_589_nm": 0.182, "abbe_number": null, "onset_of_direct_absorption_at_1_per_μm_eV": 2.08, "onset_above_band_gap_eV": 0.14, "onset_of_direct_absorption_at_10_per_μm_eV": 3.6, "direct_absorption_at_589_nm_per_μm": 1.2, "efficiency_of_an_ideal_solar_cell_0.5_μm_thick_by_direct_absorption_percent": 19.7}, "ground_state": {"method": "r²SCAN+rVV10", "program": "dft", "energy_above_hull_meV_per_atom": 48, "magnetic_order": "none"}, "notes_on_the_results": {"notes": ["Every transition is moved up by 0.49 eV, which makes the least direct gap 1.95 eV, as in HSE06. That is also its band gap.", "The transition across r²SCAN+rVV10's least direct gap, at Γ, is weak: its Kane energy 2|p|²/m is 0.69 eV, as a mean over polarisations (0.00 along a, 2.1 along b and 0.00 along c). The first transition at that point whose mean Kane energy is 1 eV or more lies 0.08 eV higher.", "Some polarisation reaches 1 per μm at 2.02 eV, and at 2.16 eV all of them do, a spread of 0.15 eV. By axis, it is first reached at 2.16 eV along a, 2.02 eV along b and 2.05 eV along c.", "Up to 9 eV, the mean ε₂, smoothed by 0.1 eV, has peaks of 8.5 at 4.9 eV and 9.3 at 6.6 eV.", "Light of 589 nm lies above the direct gap, so the index there is the real part of a complex one, which we haven't tested and which can change fast with the wavelength. The mean index rises by 0.0843 from 656 to 486 nm, for an Abbe number of 20.5, which doesn't count, since the crystal absorbs at or near those wavelengths.", "Sunlight (AM1.5G) offers 15.8 mA/cm² above the band gap of 1.95 eV, of which a film 500 nm thick on a mirror, with no reflection at its front, absorbs 13.0. With only the radiative loss of a perfect absorber with that gap, a film's efficiency would be 19.7%.", "Spin–orbit coupling, which is left out, narrows the band gap by 0.08 eV, and may move the onsets by as much."]}, "run_times": {"this_property": ["HSE06 single point with band energies (18 atoms, 60 k-points, bands at 2 k-points): 62 s on 32 vCPUs (AMD EPYC).", "r²SCAN+rVV10 single point with independent-particle optics (18 atoms, 40 k-points, 20-point k-mesh for the optics, 258 bands, k·p interpolation between the k-points): 3.2 min on 4 vCPUs (AMD EPYC).", "r²SCAN+rVV10 single point with independent-particle optics (18 atoms, 40 k-points, 1 k-point for the optics, 72 empty bands): 1.8 min on 4 vCPUs (AMD EPYC).", "Together these used 53 vCPU-minutes."]}}